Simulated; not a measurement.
{"formula": "C14H10ClN3O4", "space_group": "P-1", "property": "relaxed structure and formation energy", "method": {"name": "r²SCAN+rVV10", "program": "dft", "known_error": "On molecular and organic crystals with hydrogen in our tests, none with a Hubbard U, it put 14 formation energies 0.1 eV per atom below their measured enthalpies, and made volumes 5% too small, on average. Its competing phases and elements may have used any of our builds. Put on one zero, their energies agreed within 0.13 meV per atom in nine of ten, but about one magnetic run in fifty ended in another state."}, "notes": ["The hull is built from a list of measured and predicted phases of these elements, in the same method. Most of those were relaxed by a learned potential and then loosely by DFT, which in a few left the potential's cell as it was.", "The formation energy leaves out zero-point energy, which matters with so much hydrogen, and in our tests those of compounds rich in N–H bonds lay 0.06 to 0.19 eV per atom below their measured enthalpies.", "The cohesive energy is relative to free atoms, and not to free molecules.", "An organic compound can lie far above the hull and still keep, since its bonds change only over high barriers.", "The groups are judged by their atoms' distances, and leave out bonds to metals.", "A label such as C1 counts that element's sites, in the structure's order.", "The formation energy is relative to graphite, H₂ molecules, O₂ molecules, N₂ molecules and Cl₂ molecules.", "Our list of phases has no other structure of this formula, so none was compared."], "caution": "Some of these results are doubtful; see the notes after them.", "values": {"formation_energy_eV_per_atom": -0.195, "energy_above_hull_meV_per_atom": 328, "cohesive_energy_eV_per_atom": 5.14, "band_gap_eV": 1.54, "gap_is_direct": true, "least_direct_gap_eV": 1.54, "density_g_per_cm3": 1.68, "volume_Å3_per_atom": 9.85, "magnetic_order": "none", "covalent_groups_of_non_metals_per_formula_unit": {"C14H10ClN3O4": 1}, "dimensions_of_bonding": 0, "is_polar": false, "nearest_neighbours_Å": {"H–N": 1.02, "C–H": 1.08, "C–O": 1.23, "O–N": 1.23, "C–C": 1.38, "C–Cl": 1.74}, "neighbours": {"C1 and C12": "2 C at 1.39 to 1.40 Å and 1 N at 1.40 to 1.46 Å", "C2, C3, C4, C6, C8, C10, C13 and C14": "1 H at 1.08 Å and 2 C at 1.38 to 1.40 Å (C–C–C 118 to 121°)", "C5": "2 C at 1.39 Å (121° apart) and 1 Cl at 1.74 Å", "C7": "1 O at 1.23 Å, 1 N at 1.37 Å and 1 C at 1.49 Å", "C9": "1 O at 1.23 Å and 2 N at 1.35 and 1.40 Å", "C11": "3 C (2 at 1.40 and 1 at 1.49 Å)", "H1, H3, H4, H5, H6, H7, H8 and H10": "1 C at 1.08 Å", "H2 and H9": "1 N at 1.02 to 1.03 Å, facing 1 O at 1.79 to 1.82 Å (N–H···O 137 to 177°)", "O1 and O3": "1 C at 1.23 Å", "O2 and O4": "1 N at 1.23 Å", "N1 and N2": "1 H at 1.02 to 1.03 Å and 2 C at 1.35 to 1.40 Å (C–N–C 128°)", "N3": "2 O at 1.23 Å (124° apart) and 1 C at 1.46 Å", "Cl": "1 C at 1.74 Å"}, "lowest_mixture_of_other_formulas": [{"formula": "C", "share_of_atoms": 0.375}, {"formula": "NH4HCO3", "space_group": "Pccn", "share_of_atoms": 0.312, "formation_energy_eV_per_atom": -0.965, "structure_is_from": "the Materials Project"}, {"formula": "NH4Cl", "space_group": "P-43m", "share_of_atoms": 0.188, "formation_energy_eV_per_atom": -0.706, "structure_is_from": "the Materials Project"}, {"formula": "C3H3O3N3", "space_group": "C2/c", "share_of_atoms": 0.125, "formation_energy_eV_per_atom": -0.711, "structure_is_from": "the Materials Project"}], "energy_above_that_mixture_meV_per_atom": 328}, "structure": {"cell": {"a": 7.058, "b": 8.017, "c": 11.879, "alpha": 90, "beta": 105.76, "gamma": 102.38}, "sites": [["C", "2i", 0.0074, 0.2516, 0.0061], ["C", "2i", 0.0034, 0.3558, 0.1956], ["C", "2i", 0.0973, 0.2812, 0.1267], ["C", "2i", 0.1455, 0.8458, 0.5661], ["C", "2i", 0.1788, 0.5992, 0.8552], ["C", "2i", 0.1747, 0.6998, 0.044], ["C", "2i", 0.1948, 0.0227, 0.7462], ["C", "2i", 0.214, 0.7591, 0.4901], ["C", "2i", 0.2562, 0.1134, 0.9556], ["C", "2i", 0.2677, 0.6258, 0.9753], ["C", "2i", 0.2808, 0.9369, 0.6667], ["C", "2i", 0.4198, 0.7664, 0.5164], ["C", "2i", 0.4417, 0.1416, 0.3858], ["C", "2i", 0.4874, 0.9446, 0.6894], ["H", "2i", -0.014, 0.8418, 0.5482], ["H", "2i", 0.0146, 0.1661, 0.8414], ["H", "2i", 0.0745, 0.3807, 0.2888], ["H", "2i", 0.1105, 0.6878, 0.4123], ["H", "2i", 0.2411, 0.2499, 0.166], ["H", "2i", 0.2417, 0.7162, 0.1381], ["H", "2i", 0.2817, 0.1335, 0.3702], ["H", "2i", 0.4076, 0.5876, 0.0157], ["H", "2i", 0.4287, 0.9923, 0.8892], ["H", "2i", 0.4052, -0.018, 0.2349], ["O", "2i", 0.032, 0.064, 0.7092], ["O", "2i", 0.3343, 0.349, 0.5275], ["O", "2i", 0.3651, 0.1093, 0.0554], ["O", "2i", 0.3863, 0.6371, 0.3364], ["N", "2i", 0.0894, 0.1784, 0.9287], ["N", "2i", 0.3064, 0.0476, 0.8612], ["N", "2i", 0.4955, 0.6784, 0.4362], ["Cl", "2i", 0.2957, 0.5067, 0.7684]], "relaxed_in": "r²SCAN+rVV10", "before_relaxation": {"source": "a measured one from the Crystallography Open Database", "space_group": "P-1", "cell": {"a": 7.174, "b": 8.249, "c": 12.187, "alpha": 91.42, "beta": 106.16, "gamma": 99.4}, "sites": [["C", "2i", 0.006, 0.2528, 0.0068], ["C", "2i", 0.0072, 0.3625, 0.1909], ["C", "2i", 0.0982, 0.2859, 0.1234], ["C", "2i", 0.1426, 0.8445, 0.572], ["C", "2i", 0.1737, 0.5946, 0.8568], ["C", "2i", 0.1752, 0.7006, 0.0401], ["C", "2i", 0.1847, 0.0142, 0.7502], ["C", "2i", 0.2118, 0.764, 0.4957], ["C", "2i", 0.2494, 0.1095, 0.9553], ["C", "2i", 0.2654, 0.6254, 0.9724], ["C", "2i", 0.2716, 0.9305, 0.6708], ["C", "2i", 0.4123, 0.7726, 0.5192], ["C", "2i", 0.4555, 0.1416, 0.3851], ["C", "2i", 0.4731, 0.9381, 0.6909], ["H", "2i", 0.0077, 0.8415, 0.5574], ["H", "2i", 0.016, 0.163, 0.8585], ["H", "2i", 0.0687, 0.3851, 0.269], ["H", "2i", 0.1256, 0.7053, 0.43], ["H", "2i", 0.2205, 0.2568, 0.1558], ["H", "2i", 0.2364, 0.7206, 0.1184], ["H", "2i", 0.3206, 0.1373, 0.3718], ["H", "2i", 0.3874, 0.5954, 0.0045], ["H", "2i", 0.4004, 0.9963, 0.8815], ["H", "2i", 0.4396, 0.0028, 0.2439], ["O", "2i", 0.0239, 0.0553, 0.7151], ["O", "2i", 0.3401, 0.3288, 0.5323], ["O", "2i", 0.3598, 0.107, 0.0514], ["O", "2i", 0.3794, 0.6443, 0.3425], ["N", "2i", 0.0857, 0.1759, 0.93], ["N", "2i", 0.2953, 0.0392, 0.8621], ["N", "2i", 0.4892, 0.6889, 0.4371], ["Cl", "2i", 0.2868, 0.4991, 0.7701]]}}, "measured": ["Measured at an unlisted temperature: a = 7.174 Å, b = 8.249 Å, c = 12.187 Å, α = 91.42°, β = 106.16° and γ = 99.40° (Su, Acta Crystallographica E, 2005; COD 2206932). The relaxed volume is 7.5% smaller. In the measured cell, the relaxed fractional coordinates put every atom but H within 0.19 Å of its measured place, and every H within 0.28 Å. A measured place of H is often rough, above all where it was found with X-rays, which hardly see H and put it too near the atom that it is bonded to."], "notes_on_the_results": {"notes": ["DFT reaches this structure both by itself and after a learned potential has taken the relaxation's first steps. No distortion of lower symmetry was looked for, except any that an order of spins or orbitals brings, so the crystal may be unstable against one.", "Its volume ends 7% smaller than in the measured structure from which it began. The calculation leaves out thermal and zero-point expansion.", "The strongest bonds, judged by their lengths, form separate C₁₄H₁₀O₄N₃Cl groups, and the shortest contact between those is H–O at 1.79 Å. Between atoms other than H it is O–N at 2.82 Å.", "No moments survive from a start with parallel spins.", "The band gap is direct, at the zone-boundary point k = (0.5, 0, 0). Here k is in the reciprocal axes of the conventional cell.", "In our tests on crystals of molecules, so narrow a gap in r²SCAN+rVV10 was typically 25 to 40% narrower than HSE06's, which may itself be too narrow."]}, "run_times": {"relaxation_and_ground_state": ["The learned potential PET-MAD, first guess at the structure, which DFT may not use (64 atoms): 40 s on 4 vCPUs (AMD EPYC).", "r²SCAN+rVV10 single point, 2 runs (64 atoms, 18 k-points, spin-polarised): 16 s each on 16 vCPUs (AMD EPYC).", "r²SCAN+rVV10 relaxation, 5 runs (64 atoms): from 12 s (18 k-points, 2 steps) to 31 s (18 k-points, 12 steps) on 16 vCPUs (AMD EPYC), summing to 1.8 min.", "r²SCAN+rVV10 single point with band energies, 2 runs (64 atoms, 18 k-points): 21 s (bands at 38 k-points) and 38 s (bands at 95 k-points) on 16 vCPUs (AMD EPYC).", "Together these used 55 vCPU-minutes."]}}